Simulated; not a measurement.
{"formula": "LiAl3", "space_group": "Pm-3m", "property": "the elastic constants, and the bulk, shear and Young's moduli, in HSE06", "method": {"name": "small strains in HSE06, starting from the crystal as relaxed in HSE06", "program": "dft", "run_in": "HSE06", "as_run": ["The DFT code strained the relaxed crystal in HSE06. Its stresses are corrected for a coarse k-mesh by runs of r²SCAN. r²SCAN has next to no gap there, so that correction is rough."], "in_general": "The crystal is relaxed in HSE06, with D3 dispersion if its ground state is in HSE06+D3 or has layers, chains or molecules, and strained slightly along each independent direction, in its magnetic order. Each cell's atoms are relaxed on a coarse k-mesh, and r²SCAN's change of stress on a fine one corrects for that, except in magnetic, correlated or nearly gapless insulators. The moduli are Hill's means at 0 K. The DFT code relaxes the crystal and each strained cell's atoms, and gives the stresses. Our own scripts combine them and fit the constants.", "caveats": ["Those differ slightly, which adds to the error of any difference between the runs, and can by itself fail a check."]}, "caution": "Some of these results are doubtful; see the notes after them.", "structure": {"cell": {"a": 4.016}, "sites": [["Li", "1a", 0, 0, 0], ["Al", "3c", 0, 0.5, 0.5]], "relaxed_in": "HSE06", "starting_structure": "a calculated one from the Materials Project"}, "values": {"bulk_modulus_in_HSE06_in_GPa": 68, "shear_modulus_in_HSE06_in_GPa": 47, "Young's_modulus_in_HSE06_in_GPa": 114}, "notes_on_the_results": {"notes": ["The DFT code strained the relaxed crystal in HSE06. Its stresses are corrected for a coarse k-mesh by runs of r²SCAN. r²SCAN has next to no gap there, so that correction is rough.", "Elastic constants in GPa (atoms relaxed under strains of about 2%): C₁₁ = 148, C₁₂ = 27.8, C₄₄ = 39.9.", "A polycrystal, by Hill's mean: bulk modulus 67.7 GPa, shear modulus 47.0 GPa, Young's modulus 114 GPa, Poisson's ratio 0.22.", "With 686 k-points on the coarse mesh in place of 500, the bulk and shear moduli are 67.5 and 49.3 GPa, and single strains' stiffnesses move by up to 8%.", "Held at the hybrid's lattice and not its own, and with its atoms relaxed, r²SCAN gives a bulk modulus of 66.4 GPa and a shear modulus of 48.3 GPa."], "on_the_method": {"caveats": ["With 686 k-points on the coarse mesh in place of 500, the bulk and shear moduli are 67.5 and 49.3 GPa, and single strains' stiffnesses move by up to 8%."]}}, "run_times": {"this_calculation": ["r²SCAN relaxation in a fixed cell for the elastic constants, 3 runs (4 atoms, 18×18×18 k-mesh, 1 step): 3 to 16 s each on 16 vCPUs (Intel Xeon), summing to 26 s.", "HSE06 relaxation in a fixed cell for the elastic constants, 2 runs (4 atoms, 500 k-points, 1 step): 15 to 16 s each on 16 vCPUs (AMD EPYC).", "r²SCAN single point for the elastic constants, 4 runs (4 atoms): from 4 s (500 k-points) to 4 s (686 k-points) on 4 vCPUs (AMD EPYC), summing to 16 s.", "r²SCAN single point for the elastic constants, 2 runs (4 atoms, 18×18×18 k-mesh): 3 to 5 s each on 16 vCPUs (AMD EPYC).", "HSE06 single point for the elastic constants, 2 runs (4 atoms, 686 k-points): 35 to 40 s each on 16 vCPUs.", "Together these used 38 vCPU-minutes."]}}